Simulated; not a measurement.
{"formula": "C24H16N2", "space_group": "Cm", "property": "electric field gradients and quadrupole couplings", "method": {"name": "r²SCAN+rVV10", "program": "dft", "known_error": "In our tests on 74 crystals, 83 quadrupole couplings of various elements lay typically 10% from the measured ones, and within 25% four times in five, though small ones can be far off."}, "notes": ["The gradients are for atoms at rest. Vzz is the tensor's principal value of largest size. A coupling is the size of eQVzz/h, for the isotope's tabulated quadrupole moment Q (Stone, IAEA, INDC(NDS)-0833, 2021). A site's number counts its element's sites in the structure's order.", "Our tests had no ²H, and no ¹⁴N in a molecule. Where water or a CH₃, NH₃ or NH₄ group turns, a measured coupling is an average, and can be far smaller.", "The remaining notes are on the crystal's structure and ground state.", "In a crystal of molecules, the gap in r²SCAN+rVV10 was typically 35 to 45% narrower than by G₀W₀ in our tests."], "structure": {"cell": {"a": 8.63, "b": 24.317, "c": 3.8, "beta": 103.31}, "sites": [["C", "2a", 0, 0, 0], ["C", "2a", 0.2946, 0, 0.8251], ["C", "4b", 0.0171, 0.3322, 0.874], ["C", "4b", 0.0636, 0.4201, 0.1904], ["C", "4b", 0.0732, 0.0495, 0.9565], ["C", "4b", 0.1794, 0.3192, 0.0114], ["C", "4b", 0.2206, 0.4063, 0.3192], ["C", "4b", 0.2218, 0.0501, 0.8691], ["C", "4b", 0.2525, 0.1893, 0.5461], ["C", "4b", 0.2798, 0.3557, 0.2271], ["C", "4b", 0.2935, 0.1037, 0.8116], ["C", "4b", 0.4089, 0.2045, 0.659], ["C", "4b", 0.458, 0.1157, 0.9578], ["H", "2a", 0.4062, 0, 0.7404], ["H", "2a", 0.8856, 0, 0.0729], ["H", "4b", 0.0183, 0.4581, 0.2739], ["H", "4b", 0.0182, 0.0883, 0.9957], ["H", "4b", 0.1663, 0.217, 0.3825], ["H", "4b", 0.2232, 0.2798, 0.941], ["H", "4b", 0.2996, 0.4341, 0.4993], ["H", "4b", 0.4048, 0.3462, 0.3336], ["H", "4b", 0.449, 0.2444, 0.588], ["N", "4b", 0.1947, 0.1401, 0.6195]], "relaxed_in": "r²SCAN+rVV10", "starting_structure": "a measured one from the Crystallography Open Database"}, "values": {"sites": {"C1": {"Vzz_1e21_V_per_m2": 2.9, "asymmetry": 0.18}, "C2": {"Vzz_1e21_V_per_m2": 2.57, "asymmetry": 0.14}, "C3": {"Vzz_1e21_V_per_m2": 3.21, "asymmetry": 0.09}, "C4": {"Vzz_1e21_V_per_m2": 2.92, "asymmetry": 0.29}, "C5": {"Vzz_1e21_V_per_m2": 3.21, "asymmetry": 0.13}, "C6": {"Vzz_1e21_V_per_m2": 2.73, "asymmetry": 0.32}, "C7": {"Vzz_1e21_V_per_m2": 3.09, "asymmetry": 0.12}, "C8": {"Vzz_1e21_V_per_m2": 2.41, "asymmetry": 0.43}, "C9": {"Vzz_1e21_V_per_m2": 2.55, "asymmetry": 0.73}, "C10": {"Vzz_1e21_V_per_m2": 3.43, "asymmetry": 0.12}, "C11": {"Vzz_1e21_V_per_m2": 2.77, "asymmetry": 0.26}, "C12": {"Vzz_1e21_V_per_m2": 2.57, "asymmetry": 0.37}, "C13": {"Vzz_1e21_V_per_m2": 2.54, "asymmetry": 0.12}, "H1": {"Vzz_1e21_V_per_m2": 2.89, "asymmetry": 0.06, "isotope": "2H", "quadrupole_coupling_size_MHz": 0.2, "highest_NQR_line_MHz": 0.153}, "H2": {"Vzz_1e21_V_per_m2": 2.87, "asymmetry": 0.06, "isotope": "2H", "quadrupole_coupling_size_MHz": 0.199, "highest_NQR_line_MHz": 0.152}, "H3": {"Vzz_1e21_V_per_m2": 2.96, "asymmetry": 0.06, "isotope": "2H", "quadrupole_coupling_size_MHz": 0.205, "highest_NQR_line_MHz": 0.157}, "H4": {"Vzz_1e21_V_per_m2": 2.88, "asymmetry": 0.06, "isotope": "2H", "quadrupole_coupling_size_MHz": 0.199, "highest_NQR_line_MHz": 0.152}, "H5": {"Vzz_1e21_V_per_m2": 2.82, "asymmetry": 0.08, "isotope": "2H", "quadrupole_coupling_size_MHz": 0.195, "highest_NQR_line_MHz": 0.15}, "H6": {"Vzz_1e21_V_per_m2": 2.85, "asymmetry": 0.07, "isotope": "2H", "quadrupole_coupling_size_MHz": 0.197, "highest_NQR_line_MHz": 0.151}, "H7": {"Vzz_1e21_V_per_m2": 2.87, "asymmetry": 0.06, "isotope": "2H", "quadrupole_coupling_size_MHz": 0.198, "highest_NQR_line_MHz": 0.152}, "H8": {"Vzz_1e21_V_per_m2": 2.74, "asymmetry": 0.04, "isotope": "2H", "quadrupole_coupling_size_MHz": 0.189, "highest_NQR_line_MHz": 0.144}, "H9": {"Vzz_1e21_V_per_m2": 2.89, "asymmetry": 0.07, "isotope": "2H", "quadrupole_coupling_size_MHz": 0.2, "highest_NQR_line_MHz": 0.153}, "N": {"Vzz_1e21_V_per_m2": -9.7, "asymmetry": 0.24, "Vzz_axis": "at 59° to its shortest bond (to C)", "isotope": "14N", "quadrupole_coupling_size_MHz": 4.79, "highest_NQR_line_MHz": 3.88}}}, "ground_state": {"method": "r²SCAN+rVV10", "program": "dft", "energy_above_hull_meV_per_atom": 182, "magnetic_order": "none"}, "notes_on_the_results": {"notes": ["By Löwdin's projections, N's p orbital along the axis of Vzz holds 1.62 electrons, and the two across it 1.14 each on average. These counts move charge from anions to cations, so they compare only between sites with like neighbours, and to about 0.03 electron. In our tests such counts followed large changes of a gradient, but not always those of about 10%."]}, "run_times": {"this_property": ["r²SCAN+rVV10 single point with electric field gradients (42 atoms, 112 k-points): 23 s on 16 vCPUs (Intel Xeon).", "r²SCAN+rVV10 single point (42 atoms, 112 k-points): 38 s on 16 vCPUs (Intel Xeon).", "Together these used 16 vCPU-minutes."]}}